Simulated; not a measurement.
{"formula": "Li8Fe4O11", "space_group": "P1", "property": "altermagnetism and spin splitting", "method": {"name": "r²SCAN+U (U = 2.5 eV on Fe)", "program": "dft", "known_error": "Its classing of a given order agreed with a second analysis for all 137 antiferromagnets in our tests, so it is as sure as the calculated order and structure."}, "notes": ["The remaining notes are on the crystal's structure and ground state.", "In our tests on oxides, the gap in r²SCAN with a U missed measured ones by 0.5 eV on average, and was about as often too wide as too narrow.", "r²SCAN+U can choose the wrong magnetic order, or give one to a crystal that really has none."], "values": {"is_altermagnet": false, "largest_spin_moment_within_a_sphere_μB": 3.93}, "structure": {"cell": {"a": 5.025, "b": 5.068, "c": 8.807, "alpha": 74, "beta": 83.59, "gamma": 79.1}, "sites": [["Li", "1a", 0, 0, 0], ["Li", "1a", -0.0016, 0.546, 0.3997], ["Li", "1a", 0.0202, 0.2705, 0.7124], ["Li", "1a", 0.2592, 0.0151, 0.4783], ["Li", "1a", 0.4795, 0.4395, 0.5397], ["Li", "1a", 0.5016, 0.1058, 0.8756], ["Li", "1a", 0.5608, 0.7611, 0.2045], ["Li", "1a", 0.7622, 0.5365, 0.9595], ["Fe", "1a", 0.2564, 0.6896, 0.7878], ["Fe", "1a", 0.2669, 0.4096, 0.116], ["Fe", "1a", 0.7248, 0.1902, 0.2998], ["Fe", "1a", 0.7605, 0.8436, 0.6254], ["O", "1a", 0.1206, 0.6369, 0.5892], ["O", "1a", 0.1527, 0.3517, 0.9189], ["O", "1a", 0.3634, 0.753, 0.0107], ["O", "1a", 0.3688, 0.393, 0.331], ["O", "1a", 0.3806, 0.0222, 0.6798], ["O", "1a", 0.603, 0.5033, 0.7495], ["O", "1a", 0.6319, 0.1467, 0.1091], ["O", "1a", 0.6515, 0.8381, 0.4064], ["O", "1a", 0.8578, 0.2028, 0.4844], ["O", "1a", 0.8892, 0.4893, 0.1878], ["O", "1a", 0.9062, 0.8935, 0.8208]], "relaxed_in": "r²SCAN+U (U = 2.5 eV on Fe)", "starting_structure": "a calculated one from the Open Quantum Materials Database"}, "ground_state": {"method": "r²SCAN+U", "program": "dft", "energy_above_hull_meV_per_atom": 31, "magnetic_order": "antiferromagnetic"}, "notes_on_the_results": {"notes": ["In the calculated order, spins are parallel out to 2.85 Å, and opposed in half of the Fe1–Fe4 pairs at 2.89 Å and in all of the Fe3–Fe4 pairs at 2.93 Å. An element's sites are numbered as they come in the structure. The real crystal's pattern can be another.", "It isn't an altermagnet, since a translation takes one spin's atoms to the other's, which makes the two spins' bands the same at every k-point. None of the orders that were searched is one."]}}